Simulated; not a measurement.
{"formula": "Sc4CoRu2Sn", "space_group": "R-3m", "property": "Bader charges", "method": {"name": "r²SCAN, with Bader's analysis of the density", "program": "our DFT code", "known_error": "In our tests on over 100 crystals, our DFT code's and VASP's mean charges of an element differed by 0.01 e in the median, and by about 0.3 e at most, in perchlorates, where our DFT code's match a calculation with all the electrons."}, "notes": ["A Bader charge is not an oxidation state: in a salt it's usually smaller, and in an alloy it also counts how the atoms share the space.", "Our own script averages the atoms' charges, and gives any maximum of the density on a bond between two like atoms of a non-metal or metalloid to those atoms.", "Electrons between the atoms, as in an electride, count as an atom's unless the density has a maximum there.", "The values leave out spin–orbit coupling.", "The remaining notes are on the crystal's structure and ground state.", "r²SCAN puts the magnetic metals Cr, Fe and Co too low in energy beside many of their compounds, so one that has been made can seem unstable, most of all where that element is among its competing phases.", "r²SCAN can give a metal moments that are too large, or that the real one lacks, and can choose the wrong order."], "values": {"mean_charges_e": {"Sc": 1.48, "Co": -1.09, "Ru": -1.82, "Sn": -1.17}, "mean_basin_volumes_Å3": {"Sc": 10.7, "Co": 19.3, "Ru": 26.0, "Sn": 26.5}}, "structure": {"cell": {"a": 4.623, "c": 22.799}, "sites": [["Sc", "6c", 0, 0, 0.1162], ["Sc", "6c", 0, 0, 0.3689], ["Co", "3a", 0, 0, 0], ["Ru", "6c", 0, 0, 0.249], ["Sn", "3b", 0, 0, 0.5]], "relaxed_in": "r²SCAN", "starting_structure": "a calculated one from the Alexandria database"}, "ground_state": {"method": "r²SCAN", "program": "our DFT code", "energy_above_hull_meV_per_atom": 46, "magnetic_order": "antiferromagnetic"}, "run_times": {"this_property": ["Our DFT code, r²SCAN single point with Bader charges (16 atoms, 392 k-points, spin-polarised): 65 s on 16 vCPUs (AMD EPYC)."]}}